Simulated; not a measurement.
{"formula": "AgAlCl5", "space_group": "C2/c", "property": "lattice thermal conductivity", "of": {"temperature_K": 300}, "method": {"name": "the phonons' Boltzmann equation with three-phonon, four-phonon and isotope scattering but none by spins, and wave-like tunnelling between branches, on forces from r²SCAN+rVV10", "program": "The DFT code, phono3py 4.13 and FourPhonon 1.3, with our own scripts for the force constants", "known_error": "In our test of r²SCAN near 300 K on 7 crystals with such strongly damped phonons, it was typically a factor of 1.4 from the measured value, and mostly too low. None of those was a metal or a magnet, or held hydrogen."}, "notes": ["The crystal is taken as perfectly ordered, and any mixing of its elements on one kind of site, as in a solid solution, would usually lower the conductivity, and greatly if their masses differ widely.", "The conductivity is a mean over directions, for the perfect lattice as it is at 0 K, whether or not that survives to this temperature.", "The force constants were fitted to the forces in 50 randomly displaced supercells, with Born charges found by perturbation theory with PBEsol+U, on the crystal as relaxed in that, with a U of 5 eV on Ag.", "The forces are those of the antiferromagnetic state that was calculated, at 0 K. Heat that the spins carry is left out, and so is their scattering of phonons. That scattering would lower the lattice's part, above all where the spins are disordered. In our test at 300 K, MnF₂, MnO and MnTe, and NiO and Fe₂O₃ with a U, came out at 0.7 to 1.4 times their measured conductivities, but Cr₂O₃ at 3.4 times.", "The strongest bonds set the cubic forces' share, which says little of a loosely held atom.", "The carriers' medians are weighted by the heat that each mode carries, and that of the free path needn't be the product of the other two. These medians follow whichever modes still carry the heat, so more scattering can raise them.", "The carriers' speed along a direction is only its part that way, and the figures that name no direction are of the mean.", "Branches are counted from the lowest at each wavevector.", "The phonons' mesh has 490 wavevectors, and a listed mode's share of the heat is that of all its equivalent wavevectors together. The modes nearest Γ also stand for the longer waves that the mesh misses, so their shares, and those of the lowest frequencies, depend on the mesh. The four-phonon rates are sampled at random, so the lifetime and share of a mode that is scattered mostly that way can be far off.", "Tunnelling between branches is in the conductivity, and is left out of the shares of the heat and of the medians.", "An element's sites are numbered in the order in which the structure lists them.", "The heat capacity and the diffusivity too are the vibrations' alone.", "Wavevectors q are in the reciprocal axes of the conventional cell.", "The remaining notes are on the crystal's structure and ground state.", "r²SCAN+rVV10 can choose the wrong magnetic order, or give one to a crystal that really has none."], "caution": "Some of these results are doubtful; see the notes after them.", "structure": {"cell": {"a": 9.049, "b": 10.161, "c": 8.642, "beta": 111.03}, "sites": [["Ag", "4a", 0, 0, 0], ["Al", "4e", 0, 0.3262, 0.25], ["Cl", "4e", 0, 0.8937, 0.25], ["Cl", "8f", 0.1398, 0.2031, 0.1477], ["Cl", "8f", 0.1647, 0.4366, 0.4441]], "relaxed_in": "r²SCAN+rVV10", "starting_structure": "a calculated one from the Alexandria database"}, "values": {"conductivity_W_per_m_K": 0.57, "conductivity_by_axis_W_per_m_K": {"a": 0.43, "b": 0.45, "c": 0.84}, "principal_conductivities_W_per_m_K": [0.4, 0.45, 0.84], "isotopically_pure_conductivity_W_per_m_K": 0.57, "conductivity_in_100_nm_grains_W_per_m_K": 0.54, "conductivity_by_axis_within_one_100_nm_grain_W_per_m_K": {"a": 0.41, "b": 0.43, "c": 0.81}, "frequency_below_which_heat_is_carried_in_100_nm_grains_cm-1": {"50%": 36, "90%": 217}, "percent_of_heat_by_the_lowest_three_branches_in_100_nm_grains": 55, "lattice_thermal_diffusivity_mm2_per_s": 0.4, "isochoric_heat_capacity_MJ_per_m3_K": 1.42, "heat_carriers": {"median_free_path_nm": 2.5, "median_speed_km_per_s": 1.5, "median_lifetime_ps": 1.7, "percent_of_heat_capacity_that_carries_half_the_heat": 3.0}, "heat_carriers_along_the_best_direction": {"median_speed_km_per_s": 1.2, "median_lifetime_ps": 1.1, "percent_of_heat_capacity_that_carries_half_the_heat": 3.9}, "heat_carriers_along_the_worst_direction": {"median_speed_km_per_s": 1.2, "median_lifetime_ps": 2.5, "percent_of_heat_capacity_that_carries_half_the_heat": 0.94}, "frequency_below_which_heat_is_carried_cm-1": {"50%": 33, "90%": 211}, "percent_of_heat_by_frequency_cm-1": {"0 to 50": 62, "50 to 100": 18, "100 to 150": 5, "150 to 200": 4, "200 to 250": 3, "250 to 300": 6, "over 300": 3}, "percent_of_heat_by_branch": {"1": 23, "2": 18, "3": 17, "4": 3, "5": 2, "6": 2, "7 to 42": 35}, "modes_that_carry_the_most_heat": [{"branch": 3, "at": "q = (0, 0, 1/7)", "equivalent_wavevectors": 2, "frequency_cm-1": 22, "speed_km_per_s": 3.6, "lifetime_ps": 8.0, "percent_of_heat": 2.2}, {"branch": 3, "at": "q = (1/7, 0, −1/7)", "equivalent_wavevectors": 2, "frequency_cm-1": 20, "speed_km_per_s": 3.3, "lifetime_ps": 8.1, "percent_of_heat": 1.9}, {"branch": 3, "at": "q = (1/7, 0, 0)", "equivalent_wavevectors": 2, "frequency_cm-1": 16, "speed_km_per_s": 2.8, "lifetime_ps": 11, "percent_of_heat": 1.9}, {"branch": 3, "at": "q = (0, 1/5, 1/7)", "equivalent_wavevectors": 4, "frequency_cm-1": 23, "speed_km_per_s": 2.8, "lifetime_ps": 5.6, "percent_of_heat": 1.8}, {"branch": 3, "at": "q = (0, 1/5, 0)", "equivalent_wavevectors": 2, "frequency_cm-1": 16, "speed_km_per_s": 2.4, "lifetime_ps": 11, "percent_of_heat": 1.7}, {"branch": 2, "at": "q = (1/7, 0, 0)", "equivalent_wavevectors": 2, "frequency_cm-1": 9, "speed_km_per_s": 1.6, "lifetime_ps": 27, "percent_of_heat": 1.5}, {"branch": 1, "at": "q = (1/7, 1/5, 0)", "equivalent_wavevectors": 4, "frequency_cm-1": 9, "speed_km_per_s": 1.3, "lifetime_ps": 17, "percent_of_heat": 1.2}, {"branch": 1, "at": "q = (1/7, 1/5, −1/7)", "equivalent_wavevectors": 4, "frequency_cm-1": 10, "speed_km_per_s": 1.4, "lifetime_ps": 13, "percent_of_heat": 1.1}], "heat_capacity_weighted_anharmonic_linewidth_percent_of_frequency": 7.4, "that_linewidth_without_four_phonon_scattering_percent": 4.9, "cubic_forces_at_classical_thermal_displacements_percent_of_harmonic": 22, "four_phonon_percent_of_heat_carrying_phonons_scattering": 33, "tunnelling_percent_of_conductivity": 35}, "ground_state": {"method": "r²SCAN+rVV10", "program": "dft", "energy_above_hull_meV_per_atom": 32, "magnetic_order": "antiferromagnetic"}, "notes_on_the_results": {"notes": ["The direction of the lowest principal value lies 7° from the normal to b and c.", "The conductivity would be 41% higher without four-phonon scattering, and 2% lower in the relaxation-time approximation.", "Our own correction for the longest sound waves, which phono3py's mesh samples poorly, gives 6% of the conductivity.", "The grains' walls are taken to scatter every phonon. The conductivity in grains includes 0.20 W/(m K) of tunnelling, which was calculated again with the walls' scattering added to the modes' widths. The values by axis within one grain include tunnelling.", "Tunnelling isn't calculated again for the mean values without four-phonon scattering and with one isotope of each element, but is held at 0.20 W/(m K).", "By the fitted force constants, the lowest optical mode at Γ is 28 cm⁻¹, with 96% of its kinetic energy on Cl (70% on Cl3 and 26% on Cl2); and the lowest mode of the waves that double the cell, at q = (1/2, 1/2, 0), is 18 cm⁻¹, with 63% of its kinetic energy on Cl (30% on Cl3 and 24% on Cl2) and 29% on Ag. Under 40 cm⁻¹ the fit can be off by tens of cm⁻¹, and can hide a weak instability. A mode can be low because its atoms are heavy, so these shares needn't show which atom is held most loosely.", "At 300 K its phonons are strongly damped. Heat then also shifts their frequencies, which is left out, and can change the value by a third or more.", "A separate calculation of its harmonic spectrum, by frozen waves, found no imaginary mode at its own wavevectors.", "The remaining notes are on the crystal's structure and ground state.", "In r²SCAN+rVV10, a gap as narrow as this crystal's is often half the real one, or less."]}, "run_times": {"this_property": ["Drawing of randomly displaced supercells: 3 s on 4 vCPUs (AMD EPYC).", "r²SCAN+rVV10 single point, 54 runs (spin-polarised): from 42 s (84 atoms, 12 k-points) to 8.6 min (140 atoms, 12 k-points) on 16 vCPUs, summing to 3.0 h.", "PBEsol+U single point (28 atoms, 16 k-points, spin-polarised): 23 s on 4 vCPUs (Intel Xeon).", "PBEsol+U single point (28 atoms, 64 k-points, spin-polarised): 32 s on 16 vCPUs (Intel Xeon).", "PBEsol+U relaxation, 2 runs (28 atoms, spin-polarised): 11 s (48 k-points, 2 steps) and 92 s (36 k-points, 10 steps) on 16 vCPUs.", "PBEsol+U single point with band energies, 2 runs (28 atoms, 48 k-points, spin-polarised): 16 s (bands at 5 k-points) and 62 s (bands at 70 k-points) on 16 vCPUs (Intel Xeon).", "PBEsol+U DFPT permittivity and Born charges with their ground state (28 atoms, 48 k-points, 840-point k-mesh for the field's response in a reduced basis, spin-polarised): 29 min on 32 vCPUs (Intel Xeon).", "phono3py and FourPhonon, phonon Boltzmann transport with three-phonon scattering and randomly sampled four-phonon processes, after a fit of force constants to given forces (14 atoms, 490 three-phonon q-points): 5.5 min on 16 vCPUs (AMD EPYC).", "Together these used 65 vCPU-hours."]}}